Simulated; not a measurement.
{"material": "amorphous SiO₂/largely crystalline HfO₂ with an oxide layer of 75% Ge and 25% Th", "family": "dipole layers between amorphous silica and largely crystalline hafnia", "design": {"dopant": "Ge", "codopant": "Th", "share": 25}, "added_cations_1e14_per_cm2": {"Ge": 5.44, "Th": 1.81}, "method": "Learned potentials made this structure. NEP89 quenched the two films, and PET-MAD relaxed them, and then, with every mass set to 25 u, melted the middle of the stack at 5000 K, held it at 3200 K for 4.5 ps, cooled it to 1400 K in 9 ps and then to 100 K, and relaxed it. r²SCAN at 500 eV (PAW, Γ point, dipole correction) then relaxed it for up to 12 steps, towards 0.12 eV/Å. Atoms tagged 0 stayed where the potentials put them, and those tagged 2 moved as one body. The undoped stacks' and crystalline oxides' values were calculated beforehand in the DFT code, with the same PAW files. A threshold shift is the vacuum step of a blank, which is the same stack with a layer of HfO₂, less this stack's.", "check_against_measurements": "This method missed its check: for six elements, differences between mean shifts were 0.32 V off, where 0.25 was allowed and predicting no change gives 0.44. That supports a large change's direction, and not its size. The other quantities are unchecked. No measured shift was compared for Ge. No measured shift was compared for Th.", "limits": "There is no silicon channel, gate metal or fixed charge, and the layer was put at the interface by hand. The potentials have no explicit long-range electrostatics. PET-MAD's energies favour large dipoles more than r²SCAN's do, so it probably exaggerates differences between layers. The slab's free faces can set its gap. The melt's height is fixed by an assumed volume for each oxide, which the added thickness mostly repeats.", "note": "This is one small glass. Its step scatters from glass to glass by 0.6 to 1.2 V, depending on the layer, so only the mean of many is a prediction. A state's shares are as the DFT code divides it among the atoms, and another division would give other shares.", "zero_of_the_shifts": "The blank only adds HfO₂ to HfO₂, which should shift nothing, yet its vacuum step lies 0.26 ± 0.05 V from that of the stack with no layer, for an unknown cause. So the zero of these shifts is unsure by about that much, and those from the blank were mostly more negative than the measured ones. This layer's mean shift is negative from the blank and positive from the stack with no layer, so the calculation doesn't show which way it moves a threshold.", "threshold_shift_of_all_cells_V": {"mean": -0.106, "standard_error": 0.07, "cells": 124, "mean_from_the_stack_with_no_layer": 0.166}, "r2SCAN": {"vacuum_step_hafnia_less_silica_eV": -2.387, "slab_gap_eV": 3.929, "highest_filled_state_shares": {"O": 0.95, "Si": 0.03, "Hf": 0.0, "Ge": 0.0, "Th": 0.02}, "lowest_empty_state_shares": {"O": 0.43, "Si": 0.0, "Hf": 0.52, "Ge": 0.04, "Th": 0.01}, "threshold_shift_V": 1.097, "largest_force_left_eV_per_angstrom": 0.116, "dopants": {"Ge": {"effective_coordination_number": 3.96, "oxygen_bond_angstrom": 1.751, "share_of_its_oxygens_on_Si": 0.33, "share_of_its_oxygens_on_Hf": 0.38}, "Th": {"effective_coordination_number": 5.12, "oxygen_bond_angstrom": 2.312, "share_of_its_oxygens_on_Si": 0.36, "share_of_its_oxygens_on_Hf": 0.36}}, "Si_O_Si_bridges": 42, "oxygens_on_one_Si": 12, "O_O_bonds": 0}, "structure_from_the_learned_potentials": {"cell_angstrom": [10.5, 10.5, 30.0], "elements": "O Si O Si O O O Si Si Si Si O O O O O O O Si O O O O O O O O Si Si O O O Si Si Si Si O O O O O Si O Si Si O O Si O O O Si Si Si O O Si O O O O O O O O O O Si Si O O Si O O O Hf Hf O O O O Hf Hf O O Hf O O O Hf Hf O Hf O O O O O O Hf Hf Hf O Hf Hf O O O O O O O O O Hf Hf Hf O O O O Hf Hf O O O Hf O O Hf O Hf Hf O Hf O O O O Hf O O O O O Ge O O O Ge Ge O Th O Ge O O O Ge O Th Ge O O O O O O", "tags": "000111001000100001110011001000101100001100001110000111111100111110111110122111221122221221111121112222111211111111122221222222111121212122122222111111111111111111111111", "positions_angstrom": [[5.39, 8.342, 6.13], [2.246, 3.444, 6.214], [2.34, 6.485, 8.198], [0.565, 8.8, 11.514], [9.08, 5.284, 10.919], [6.19, 9.648, 13.027], [1.194, 2.421, 5.496], [0.856, 8.887, 6.713], [7.87, 4.332, 10.348], [4.861, 2.137, 6.829], [2.404, 6.354, 6.569], [0.125, 1.775, 7.822], [9.796, 9.172, 10.596], [1.341, 10.381, 6.275], [5.27, 7.155, 8.446], [6.27, 3.005, 6.841], [5.158, 4.375, 8.689], [3.556, 3.436, 10.568], [2.453, 2.453, 11.238], [5.161, 7.25, 13.317], [3.773, 2.955, 5.922], [7.704, 4.504, 8.724], [6.886, 2.015, 12.661], [2.657, 6.618, 13.328], [3.962, 6.274, 6.2], [1.108, 8.76, 8.31], [1.845, 8.174, 10.644], [6.443, 4.4, 7.693], [5.823, 9.786, 6.744], [7.312, 9.922, 6.155], [7.667, 0.227, 10.708], [1.628, 7.661, 5.974], [3.888, 6.93, 14.308], [7.185, 1.726, 11.11], [0.986, 2.712, 8.802], [5.941, 8.342, 9.301], [6.418, 5.698, 6.701], [5.719, 9.681, 8.373], [1.033, 10.151, 12.254], [0.281, 7.634, 12.646], [4.353, 1.982, 8.38], [0.433, 1.247, 6.318], [5.031, 0.62, 6.27], [8.786, 10.09, 6.708], [0.619, 3.531, 13.535], [5.314, 8.369, 10.791], [3.631, 9.142, 12.556], [1.553, 7.498, 9.212], [9.752, 8.802, 6.445], [9.444, 0.815, 5.856], [1.853, 4.984, 5.879], [1.187, 6.288, 12.817], [0.042, 5.304, 10.252], [5.132, 8.61, 12.374], [9.568, 3.227, 13.478], [1.394, 3.21, 12.169], [6.685, 9.903, 14.565], [5.881, 2.182, 10.27], [0.121, 3.906, 9.449], [8.699, 10.322, 8.323], [7.554, 8.309, 9.544], [6.727, 4.672, 11.429], [4.247, 5.585, 15.184], [0.171, 6.623, 9.356], [1.621, 1.824, 9.992], [2.088, 3.343, 7.813], [1.189, 5.542, 11.385], [8.463, 9.652, 9.789], [4.74, 3.037, 9.539], [8.343, 2.782, 10.625], [7.959, 0.387, 14.602], [5.295, 6.881, 6.844], [3.23, 9.358, 18.182], [7.803, 0.564, 24.499], [7.475, 9.314, 22.686], [4.864, 5.763, 20.376], [7.278, 0.465, 19.099], [8.482, 9.304, 19.019], [10.244, 0.569, 24.448], [4.947, 9.32, 22.49], [3.524, 0.386, 20.466], [2.102, 3.946, 19.056], [1.113, 4.064, 22.975], [2.552, 4.062, 24.501], [4.994, 7.568, 24.448], [8.949, 5.814, 24.075], [8.807, 0.806, 20.37], [7.803, 4.064, 24.504], [2.226, 2.314, 22.687], [9.998, 2.393, 20.464], [3.586, 9.902, 16.122], [7.676, 3.019, 15.438], [7.29, 7.65, 18.99], [6.015, 0.628, 20.785], [2.553, 0.563, 24.501], [8.67, 4.361, 17.734], [3.405, 2.35, 18.908], [0.82, 0.51, 20.839], [7.475, 2.315, 22.688], [3.698, 5.813, 24.076], [3.699, 9.312, 24.075], [6.363, 4.065, 22.976], [6.495, 5.628, 19.06], [9.976, 5.675, 20.466], [9.994, 9.323, 20.365], [2.225, 9.314, 22.686], [5.794, 4.197, 16.929], [3.55, 7.503, 20.112], [0.944, 4.03, 20.853], [0.782, 5.691, 18.892], [1.53, 2.746, 14.614], [5.95, 4.072, 20.971], [8.883, 4.031, 20.375], [3.54, 4.26, 20.472], [4.843, 2.434, 20.385], [1.112, 0.564, 22.976], [8.949, 2.314, 24.076], [10.244, 4.069, 24.445], [10.198, 2.321, 22.491], [8.767, 7.242, 20.294], [7.804, 7.564, 24.5], [1.113, 7.564, 22.973], [8.948, 9.314, 24.075], [2.553, 7.562, 24.499], [10.197, 9.323, 22.489], [10.197, 5.823, 22.49], [4.635, 9.229, 20.33], [0.811, 7.62, 20.718], [7.754, 0.942, 17.317], [1.891, 7.676, 18.759], [2.225, 5.812, 22.686], [2.108, 0.601, 19.068], [6.363, 7.564, 22.975], [0.814, 2.276, 18.951], [6.362, 0.563, 22.974], [6.063, 7.577, 20.793], [7.476, 5.813, 22.689], [10.244, 7.569, 24.446], [1.142, 7.212, 16.937], [3.698, 2.313, 24.077], [4.948, 2.32, 22.492], [4.993, 4.068, 24.448], [4.994, 0.565, 24.447], [4.947, 5.822, 22.491], [5.983, 9.308, 18.83], [4.778, 5.613, 16.86], [2.256, 0.992, 16.962], [3.256, 1.352, 12.095], [10.126, 1.527, 16.221], [7.418, 7.06, 15.922], [8.418, 1.526, 15.842], [3.578, 8.092, 15.381], [7.463, 3.973, 13.491], [5.417, 10.322, 15.521], [1.21, 2.218, 16.241], [2.529, 0.116, 14.625], [8.208, 5.814, 15.022], [7.342, 8.503, 15.042], [7.024, 4.075, 18.219], [5.9, 7.034, 16.895], [10.26, 5.6, 16.606], [2.61, 10.477, 12.925], [8.5, 7.144, 17.337], [6.469, 2.552, 19.007], [0.628, 5.192, 13.931], [1.371, 3.844, 17.001], [0.808, 9.397, 18.852], [3.634, 5.653, 18.204]]}, "structure_after_r2SCAN": {"cell_angstrom": [10.5, 10.5, 30.0], "elements": "O Si O Si O O O Si Si Si Si O O O O O O O Si O O O O O O O O Si Si O O O Si Si Si Si O O O O O Si O Si Si O O Si O O O Si Si Si O O Si O O O O O O O O O O Si Si O O Si O O O Hf Hf O O O O Hf Hf O O Hf O O O Hf Hf O Hf O O O O O O Hf Hf Hf O Hf Hf O O O O O O O O O Hf Hf Hf O O O O Hf Hf O O O Hf O O Hf O Hf Hf O Hf O O O O Hf O O O O O Ge O O O Ge Ge O Th O Ge O O O Ge O Th Ge O O O O O O", "tags": "000111001000100001110011001000101100001100001110000111111100111110111110122111221122221221111121112222111211111111122221222222111121212122122222111111111111111111111111", "positions_angstrom": [[5.39, 8.342, 6.13], [2.246, 3.444, 6.214], [2.34, 6.485, 8.198], [0.55, 8.73, 11.54], [9.073, 5.278, 10.918], [6.163, 9.52, 13.042], [1.194, 2.421, 5.496], [0.856, 8.887, 6.713], [7.871, 4.318, 10.348], [4.861, 2.137, 6.829], [2.404, 6.354, 6.569], [0.125, 1.775, 7.822], [9.796, 9.123, 10.607], [1.341, 10.381, 6.275], [5.27, 7.155, 8.446], [6.27, 3.005, 6.841], [5.158, 4.375, 8.689], [3.612, 3.378, 10.606], [2.494, 2.383, 11.223], [5.128, 7.123, 13.289], [3.773, 2.955, 5.922], [7.704, 4.504, 8.724], [6.873, 1.92, 12.627], [2.623, 6.498, 13.352], [3.962, 6.274, 6.2], [1.108, 8.76, 8.31], [1.838, 8.141, 10.659], [6.443, 4.4, 7.693], [5.823, 9.786, 6.744], [7.312, 9.922, 6.155], [7.698, 0.195, 10.699], [1.628, 7.661, 5.974], [3.877, 6.8, 14.298], [7.213, 1.688, 11.075], [0.986, 2.712, 8.802], [5.941, 8.342, 9.301], [6.418, 5.698, 6.701], [5.719, 9.681, 8.373], [1.019, 10.058, 12.325], [0.261, 7.54, 12.653], [4.353, 1.982, 8.38], [0.433, 1.247, 6.318], [5.031, 0.62, 6.27], [8.786, 10.09, 6.708], [0.639, 3.404, 13.528], [5.305, 8.325, 10.785], [3.603, 9.017, 12.568], [1.553, 7.498, 9.212], [9.752, 8.802, 6.445], [9.444, 0.815, 5.856], [1.853, 4.984, 5.879], [1.158, 6.188, 12.819], [0.031, 5.298, 10.244], [5.106, 8.499, 12.37], [9.597, 3.065, 13.479], [1.458, 3.136, 12.184], [6.688, 9.742, 14.566], [5.944, 2.165, 10.204], [0.121, 3.906, 9.449], [8.699, 10.322, 8.323], [7.554, 8.292, 9.536], [6.715, 4.622, 11.422], [4.232, 5.45, 15.17], [0.168, 6.623, 9.362], [1.637, 1.811, 9.973], [2.088, 3.343, 7.813], [1.184, 5.474, 11.378], [8.483, 9.62, 9.778], [4.771, 3.025, 9.533], [8.37, 2.777, 10.657], [7.961, 0.227, 14.577], [5.295, 6.881, 6.844], [3.246, 9.179, 18.212], [7.778, 0.36, 24.498], [7.45, 9.11, 22.685], [4.865, 5.567, 20.372], [7.276, 0.264, 19.069], [8.478, 9.103, 19.031], [10.219, 0.365, 24.448], [4.922, 9.116, 22.489], [3.517, 0.186, 20.48], [2.096, 3.747, 19.044], [1.088, 3.86, 22.974], [2.527, 3.859, 24.5], [4.968, 7.365, 24.447], [8.924, 5.61, 24.074], [8.808, 0.618, 20.332], [7.778, 3.86, 24.502], [2.201, 2.11, 22.686], [9.991, 2.197, 20.46], [3.604, 9.757, 16.124], [7.668, 2.856, 15.434], [7.292, 7.457, 18.988], [6.017, 0.427, 20.775], [2.528, 0.359, 24.5], [8.662, 4.183, 17.729], [3.405, 2.143, 18.915], [0.812, 0.312, 20.845], [7.45, 2.112, 22.687], [3.673, 5.61, 24.075], [3.674, 9.109, 24.074], [6.338, 3.862, 22.975], [6.491, 5.426, 19.055], [9.983, 5.47, 20.457], [9.994, 9.124, 20.355], [2.2, 9.11, 22.686], [5.754, 4.012, 16.928], [3.556, 7.297, 20.121], [0.944, 3.831, 20.857], [0.788, 5.49, 18.886], [1.54, 2.612, 14.613], [5.946, 3.868, 20.973], [8.889, 3.834, 20.378], [3.547, 4.072, 20.441], [4.849, 2.231, 20.374], [1.087, 0.36, 22.974], [8.924, 2.111, 24.076], [10.219, 3.866, 24.444], [10.173, 2.117, 22.49], [8.774, 7.027, 20.273], [7.779, 7.36, 24.499], [1.088, 7.36, 22.972], [8.923, 9.11, 24.074], [2.528, 7.359, 24.498], [10.172, 9.119, 22.488], [10.172, 5.619, 22.489], [4.628, 9.034, 20.303], [0.807, 7.414, 20.726], [7.777, 0.736, 17.292], [1.901, 7.468, 18.753], [2.2, 5.609, 22.685], [2.104, 0.4, 19.075], [6.338, 7.36, 22.974], [0.812, 2.078, 18.957], [6.337, 0.36, 22.973], [6.063, 7.389, 20.79], [7.451, 5.609, 22.688], [10.219, 7.365, 24.445], [1.137, 7.036, 16.953], [3.673, 2.109, 24.076], [4.923, 2.116, 22.491], [4.968, 3.864, 24.447], [4.969, 0.362, 24.446], [4.922, 5.619, 22.49], [5.985, 9.112, 18.81], [4.765, 5.446, 16.842], [2.23, 0.803, 16.972], [3.27, 1.231, 12.042], [10.121, 1.362, 16.187], [7.421, 6.906, 15.914], [8.413, 1.364, 15.816], [3.579, 7.956, 15.385], [7.502, 3.834, 13.455], [5.446, 10.147, 15.561], [1.211, 2.034, 16.221], [2.628, 0.046, 14.62], [8.215, 5.653, 15.028], [7.351, 8.33, 15.01], [7.009, 3.888, 18.188], [5.91, 6.844, 16.888], [10.256, 5.416, 16.596], [2.624, 10.385, 12.916], [8.501, 6.984, 17.327], [6.464, 2.361, 18.984], [0.604, 5.067, 13.919], [1.369, 3.645, 17.011], [0.805, 9.195, 18.858], [3.615, 5.497, 18.179]]}, "run_times": ["melt and quench of 2 cells with the learned potential PET-MAD, 64 runs (168 atoms): 2,076 to 5,942 s each on 4 vCPUs (AMD EPYC, Intel Xeon).", "r²SCAN relaxation, 127 runs (168 atoms): 163 to 1,431 s each on 16 vCPUs (AMD EPYC, Intel Xeon).", "HSE06 single point, 4 runs (168 atoms): 518 to 877 s each on 16 vCPUs (AMD EPYC, Intel Xeon)."]}